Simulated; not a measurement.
{"formula": "TaCrB2", "space_group": "Amm2", "property": "plasma frequency and Fermi velocity", "method": {"name": "r²SCAN", "program": "The DFT code and BoltzTraP2 26.3.1", "known_error": "In our tests on 28 metals, its plasma frequencies missed the measured ones by 13% in the median and were mostly too high, most of all in the magnets Fe and FeSn, at 1.7 and 2.6 times the measured."}, "notes": ["BoltzTraP2 interpolated the bands from 808 irreducible k-points. The sums over the Fermi surface are at 300 K, without spin–orbit coupling. The plasma frequency is Drude's, unscreened. All electrons are taken to have one mean free path λ, which isn't calculated. Correlations that make electrons heavier are left out.", "The remaining notes are on the crystal's structure and ground state.", "r²SCAN puts the magnetic metals Cr, Fe and Co too low in energy beside many of their compounds, so one that has been made can seem unstable, most of all where that element is among its competing phases."], "structure": {"cell": {"a": 3.032, "b": 3.131, "c": 8.274}, "sites": [["Ta", "2a", 0, 0, 0], ["Cr", "2b", 0.5, 0, 0.2919], ["B", "2a", 0, 0, 0.7138], ["B", "2b", 0.5, 0, 0.5957]], "relaxed_in": "r²SCAN", "starting_structure": "a calculated one from the Alexandria database"}, "values": {"plasma_frequency_eV": 4.89, "rms_fermi_velocity_1e5_m_per_s": 4.08, "resistivity_times_mean_free_path_1e-16_ohm_m2": 9.29, "lowest_plasma_frequency_eV": 4.27, "highest_plasma_frequency_eV": 5.34, "resistivity_times_mean_free_path_along_best_axis_1e-16_ohm_m2": 7.71, "resistivity_times_mean_free_path_along_worst_axis_1e-16_ohm_m2": 11.8}, "ground_state": {"method": "r²SCAN", "program": "dft", "energy_above_hull_meV_per_atom": 80, "magnetic_order": "none"}, "notes_on_the_results": {"notes": ["The plasma frequency is 5.34 eV along a, 5.01 along c and 4.27 along b, with a root mean square of 4.89. On their own k-mesh, these sums have 0.54 states per eV and atom at the Fermi level.", "The resistivity times λ is 7.71 × 10⁻¹⁶ Ω m² along a, 9.19 along c and 11.8 along b, with a harmonic mean of 9.29."]}, "run_times": {"this_property": ["r²SCAN single point with band energies, 3 runs (4 atoms, 1,200 k-points): from 10 s (bands at 320 k-points) to 25 s (bands at 808 k-points) on 4 vCPUs (AMD EPYC), summing to 55 s.", "BoltzTraP2, band interpolation and Boltzmann transport, 2 runs (4 atoms, 4 bands): 6 s (288 irreducible k-points) and 7 s (808 irreducible k-points) on 4 vCPUs (AMD EPYC).", "Together these used 4.5 vCPU-minutes."]}}